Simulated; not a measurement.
{"what": "The least recoil energy that knocks SiH off a surface, as in sputtering and in the ion step of plasma atomic layer etching", "surface": "bare Si(111), with adatoms and rest atoms (2×2), then modified (added H: 2 in the cell, or 1.3 per nm²)", "kick": "It's given to the group SiH, led by its Si, along the outward normal.", "series": "Other records change the material, its ending, the modifier, its coverage, the kicked atoms or the angle.", "method": "Born–Oppenheimer molecular dynamics in plane-wave PAW DFT, with r²SCAN in VASP, a cutoff of 400 eV and no dipole correction. It has a shifted 2×2 mesh, Gaussian smearing of 0.08 eV, whose free energy it follows, and the PAW files H and Si.", "search": "The kicked atoms are given one common velocity, and the rest start still, at 0 K. Velocity Verlet moves them on VASP's forces, with no thermostat and a time step that keeps each move under about 0.1 Å. As bonds stretch, the electrons are solved again from spin-polarised starts, and a lower state is taken. A trial near the threshold then goes back to about where that state became the lower. The energy that it still gains is added to the outward motion of the kicked atoms and their ligands. A trial ends once the leading atom has turned back, or has come clear, with whatever it carries, by 2.5 Å more than the covalent radii's sum and at least 4 Å, or by 0.8 Å less once it's over the whole slab and pulled by under 0.2 eV/Å. One that does neither in 1.6 ps or 700 steps, or that nears the slab's next image, counts as not leaving. One that is clear counts as leaving if it has energy to spare. That is its kinetic energy along the normal, less the binding that remains and the numerical drift of the total energy, of which a hot molecule, or one with atoms that weren't kicked, is charged only its rise's share. The binding comes from the slab and the fragment calculated apart, each neutral and as it stands. Kicks are tried until one that takes it off and one that doesn't lie within 6%. That assumes that a stronger kick never does less, which can fail where the atom runs into others or can take them with it. Where that seemed likely, a weaker kick was tried too.", "limits": "This is one site and one direction, and counts only the first flight. What leaves is taken to be neutral, and the electrons stay in their lowest state that was found. Their total spin is free to change, which a real flight may be too quick for, and would then cost more. There are no vibrations, which would spread the threshold, and no spin–orbit coupling, which would lower it for a heavy open-shell atom. It isn't the ion energy at which sputtering begins, since an ion passes on only part of its energy, and that has to be turned outwards.", "check_against_measurements": "Three thresholds in r²SCAN were checked against electron-beam damage. A threshold's largest part is the energy to free an atom, which was checked by 24 elements' cohesive energies, without zero-point or spin–orbit terms. In r²SCAN those are a mean of 0.36 eV (6%) off, and the differences between elements 0.51 eV (25%), of which 94% have the right sign. The three thresholds meet the marks that were set beforehand, but those differences miss theirs, of 20%, so a comparison between elemental solids is rough. Si's own cohesive energy is 4.67 eV, 0.2% over its sublimation enthalpy at 298 K (CODATA, 1989). Its bonds to other elements weren't checked.", "slab": "H₁₄Si₇₅, over 154 Å². The slab was cut from the bulk crystal, with 3 bilayers, adatoms on T4 sites and an H-capped back. The lowest bilayer and its H are held. Of the surface before its modification: The (2×2) pattern is a model of the real face's larger 7×7 reconstruction. The modified layer is the lowest, in r²SCAN+rVV10 in our DFT code, of those that learned potentials proposed after 4,014 trial structures. A plasma leaves a layer that is less ordered, and often thicker. Its lattice is r²SCAN+rVV10's, from our DFT code. Its free atoms were relaxed in r²SCAN in VASP, to a largest force of 0.03 eV/Å.", "threshold_in_r²SCAN": {"eV": 8.88, "between_eV": [8.639, 9.114], "found": "as the middle of those two kicks, to within 2.7%", "the_Si_leaves_just_above_it_as": "SiH", "ratio_to_the_frozen_removal_energy": 1.27}, "the_kicked_atoms": {"about": "In r²SCAN, before the kick. Bonds are judged by distance, up to 1.25 times the covalent radii's sum, but none is counted between a compound's cations, and only one for an H on a non-metal. Bader's charges scatter by about 0.1 e between like atoms, and divide a bond between the host's own atoms unreliably.", "kicked_mass_Da": 29.1, "depth_of_the_Si_under_the_highest_atom_Å": 1.49, "bonds_to_the_rest_Å": {"Si–Si": [2.33, 2.33, 2.34]}, "bonds_within_the_group_Å": {"Si–H": [1.49]}, "Bader_charges_e": {"the_kicked_Si": 0.82, "the_whole_group": 0.22, "mean_of_the_atoms_that_hold_it": {"Si": 0.04}}, "the_slab's_gap_on_these_k_points_eV": 0.09, "the_slab's_moment_μB": 2.0}, "frozen_removal_energy": {"about": "The energy to take the kicked atoms far away with every atom frozen, theirs and the slab's, as single points on the r²SCAN structure. The slab and the free atoms are each neutral, and each the lowest that a few starting spins led to. The other methods start from r²SCAN's electronic states, and only rVV10 has long-range dispersion. Nothing relaxes, so it's more than a desorption energy.", "eV": {"r²SCAN": 6.97, "r²SCAN+rVV10": 7.13, "PBEsol": 6.9, "RPBE": 6.14, "HSE06": 7.11}, "the_methods": "agree that it costs energy", "spread_eV": 0.99, "spread_%_of_r²SCAN's": 14.2, "moments_in_r²SCAN_μB": {"free SiH": 1, "the slab that is left": 3.0}}, "trials_in_r²SCAN": [{"kick_eV": 8.639, "outcome": "the Si turned back", "after_fs": 129, "steps_calculated": 70, "highest_rise_of_the_group's_centre_Å": 3.01, "gained_by_changes_of_spin_state_eV": 0.04, "drift_of_the_total_energy_%_of_the_kick": -0.2}, {"kick_eV": 9.114, "outcome": "SiH leaves", "after_fs": 105, "steps_calculated": 62, "highest_rise_of_the_group's_centre_Å": 3.68, "kinetic_energy_along_the_normal_eV": 0.4, "binding_that_remains_eV": 0.15, "spare_eV": 0.25, "gained_by_changes_of_spin_state_eV": 0.03, "drift_of_the_total_energy_%_of_the_kick": 0.0}, {"kick_eV": 10.06, "outcome": "SiH leaves", "after_fs": 77, "steps_calculated": 45, "highest_rise_of_the_group's_centre_Å": 3.71, "kinetic_energy_along_the_normal_eV": 1.66, "binding_that_remains_eV": 0.14, "spare_eV": 1.53, "drift_of_the_total_energy_%_of_the_kick": -0.1}], "the_slowest_flight_that_left": {"about": "In r²SCAN, after the kick of 9.114 eV. The rise, the kinetic energy and the pull are along the normal, for the centre of mass of the kicked atoms with any ligands that hung on them, less any that have broken away. Their moment is that within the PAW spheres, which hold only part of it.", "columns": ["fs", "rise_Å", "kinetic_energy_eV", "the_cell's_potential_energy_eV", "pull_back_eV_per_Å", "moment_μB"], "rows": [[7.05, 0.54, 8.09, 1.01, 3.66, 0.0], [14.73, 1.06, 5.67, 3.26, 5.27, 0.0], [23.81, 1.55, 3.42, 5.16, 3.65, 0.17], [35.09, 2.02, 2.17, 6.03, 1.94, 0.0], [50.49, 2.54, 1.3, 6.56, 1.42, 0.23], [70.29, 3.04, 0.71, 7.42, 0.95, 0.3], [96.69, 3.53, 0.44, 8.15, 0.29, 0.29]], "hardest_pull_eV_per_Å": 5.28, "at_a_rise_of_Å": 1.14, "as_SiH_comes_clear": {"angle_from_the_normal_deg": 2, "kinetic_energy_of_its_sideways_motion_eV": 0.0, "kinetic_energy_of_its_rotation_and_vibration_eV": 0.01, "kinetic_energy_of_the_slab_eV": 0.51, "largest_move_of_an_atom_of_the_slab_Å": 0.74}}, "tests_of_the_method": {"The frozen removal energy in r²SCAN on a Γ-centred 3×3 mesh": {"eV": 6.97, "difference_eV": 0.0, "difference_%": 0.0}}, "structure": {"about": "In Å, with atoms counted from 0.", "cell": [[13.315, 0.0, 0.0], [-6.657, 11.531, 0.0], [0.0, 0.0, 24.1]], "symbols": ["Si", "Si", "Si", "Si", "Si", "Si", "Si", "Si", "Si", "Si", "Si", "Si", "Si", "Si", "Si", "Si", "Si", "Si", "Si", "Si", "Si", "Si", "Si", "Si", "H", "H", "H", "H", "H", "H", "H", "H", "H", "H", "H", "H", "Si", "Si", "Si", "Si", "Si", "Si", "Si", "Si", "Si", "Si", "Si", "Si", "Si", "Si", "Si", "Si", "Si", "Si", "Si", "Si", "Si", "Si", "Si", "Si", "Si", "Si", "Si", "Si", "Si", "Si", "Si", "Si", "Si", "Si", "Si", "Si", "Si", "Si", "Si", "Si", "Si", "Si", "Si", "Si", "Si", "Si", "Si", "Si", "Si", "Si", "Si", "H", "H"], "positions": [[2.219, 0.0, 3.497], [2.219, 3.844, 3.497], [-1.11, 5.766, 3.497], [-1.11, 9.609, 3.497], [5.548, 1.922, 3.497], [2.219, 7.687, 3.497], [8.877, 0.0, 3.497], [8.877, 3.844, 3.497], [5.548, 5.766, 3.497], [5.548, 9.609, 3.497], [-1.11, 1.922, 3.497], [-4.438, 7.687, 3.497], [0.0, 0.0, 4.282], [0.0, 3.844, 4.282], [-3.329, 5.766, 4.282], [-3.329, 9.609, 4.282], [3.329, 1.922, 4.282], [0.0, 7.687, 4.282], [6.658, 0.0, 4.282], [6.658, 3.844, 4.282], [3.329, 5.766, 4.282], [3.329, 9.609, 4.282], [9.986, 1.922, 4.282], [6.658, 7.687, 4.282], [2.221, 0.004, 2.0], [2.236, 3.848, 2.002], [-1.115, 5.782, 2.002], [-1.116, 9.598, 2.002], [5.542, 1.939, 2.002], [2.221, 7.691, 2.0], [8.894, 0.004, 2.002], [8.879, 3.847, 2.0], [5.541, 5.754, 2.002], [5.542, 9.626, 2.002], [12.199, 1.91, 2.002], [-4.421, 7.691, 2.002], [-3.352, 9.654, 6.623], [3.306, 1.879, 6.623], [0.007, 3.855, 6.663], [0.065, 7.684, 6.628], [6.663, -0.011, 6.663], [3.294, 5.823, 6.628], [3.295, 9.551, 6.626], [9.959, 1.971, 6.621], [6.708, 3.847, 6.623], [6.646, 7.687, 6.662], [0.058, 0.0, 6.621], [9.959, 5.721, 6.623], [7.762, 9.594, 7.485], [1.104, 1.937, 7.486], [-2.202, 3.845, 7.486], [-2.211, 7.686, 7.116], [4.455, 0.001, 7.49], [1.105, 5.757, 7.529], [1.104, 9.615, 7.523], [7.757, 1.909, 7.484], [4.434, 3.854, 7.116], [4.447, 7.687, 7.523], [11.094, -0.006, 7.093], [7.76, 5.78, 7.49], [-2.213, 7.683, 9.383], [4.432, -0.01, 9.886], [1.12, 1.92, 9.881], [1.182, 5.886, 9.934], [1.181, 9.481, 9.928], [4.431, 3.849, 9.384], [4.293, 7.684, 9.928], [11.092, -0.013, 9.362], [7.775, 1.92, 9.879], [7.76, 5.755, 9.886], [-5.553, 9.615, 9.88], [11.088, 3.852, 9.88], [-4.29, 7.684, 10.518], [2.215, -0.003, 10.623], [12.129, 1.789, 10.497], [-1.148, 5.893, 10.507], [-1.148, 9.473, 10.506], [2.351, 3.873, 10.51], [2.22, 7.686, 11.025], [9.01, -0.037, 10.488], [5.472, 2.05, 10.518], [5.45, 5.665, 10.506], [5.452, 9.704, 10.492], [8.875, 3.839, 10.622], [-2.205, 7.684, 11.902], [4.431, 3.856, 11.904], [11.09, -0.012, 11.867], [8.877, 3.838, 12.114], [2.213, -0.003, 12.115]], "held_atoms": [0, 1, 2, 3, 4, 5, 6, 7, 8, 9, 10, 11, 12, 13, 14, 15, 16, 17, 18, 19, 20, 21, 22, 23, 24, 25, 26, 27, 28, 29, 30, 31, 32, 33, 34, 35], "kicked_atoms": [73, 88], "direction_of_the_kick": [0, 0, 1], "moves_of_over_0.2_Å_by_the_end_of_the_trial_at_9.114_eV": {"Si 48": [0.05, 0.1, 0.43], "Si 49": [0.05, -0.1, 0.43], "Si 52": [-0.12, 0.0, 0.41], "Si 61": [-0.63, -0.03, 0.36], "Si 62": [0.31, -0.51, 0.42], "Si 70": [0.34, 0.52, 0.42], "Si 73": [-0.01, 0.0, 3.68], "H 88": [-0.42, -0.03, 3.64]}}, "run_times": ["r²SCAN relaxation in VASP (89 atoms): 1,258 s on 32 vCPUs (AMD EPYC).", "single point in VASP (r²SCAN), 6 runs (87 to 89 atoms): 391 to 880 s each on 32 vCPUs (AMD EPYC, Intel Xeon).", "single points of a free atom or molecule in VASP, in several spin states (r²SCAN), 3 runs (2 atoms): 32 to 42 s each on 16 vCPUs (AMD EPYC, Intel Xeon).", "a leg of a r²SCAN trajectory in VASP, 7 runs (89 atoms): 843 to 5,591 s each on 32 vCPUs (AMD EPYC, Intel Xeon).", "single points in VASP (r²SCAN, r²SCAN+rVV10, PBEsol, RPBE), 2 runs (87 to 89 atoms): 524 to 598 s each on 32 vCPUs (AMD EPYC, Intel Xeon).", "single points of a free atom or molecule in VASP, in several spin states (r²SCAN, r²SCAN+rVV10, PBEsol, RPBE) (2 atoms): 78 s on 16 vCPUs (AMD EPYC).", "r²SCAN single point in VASP, with Bader's charges by critic2 (89 atoms): 452 s on 32 vCPUs (AMD EPYC).", "single points in VASP (r²SCAN, HSE06), 2 runs (87 to 89 atoms): 3,610 to 4,698 s each on 32 vCPUs (AMD EPYC, Intel Xeon).", "single points of a free atom or molecule in VASP, in several spin states (r²SCAN, HSE06) (2 atoms): 49 s on 16 vCPUs (AMD EPYC)."]}